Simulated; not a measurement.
{"film": "amorphous As₂Se₃", "guest": "Ta", "charge": "0", "method": "Plane-wave PAW DFT in our DFT code, at Γ, in fixed periodic cells with one added atom of the guest. Many starts were proposed by a learned potential, and r²SCAN found every structure here, with a cutoff of 330 eV, coarse grids and a held total spin. Energies are single points at those structures, with a free spin and the program's search for lower electronic states, in r²SCAN, r²SCAN+rVV10 and PBEsol at 570 eV, and in HSE06 and DD-PBE0 at 510 eV. (The cutoffs are smooth, and the program's warnings quote their upper ends, 10% higher.) Another method may prefer another site, spin or path than r²SCAN's. DD-PBE0 is PBE0 with 1/ε∞ of exact exchange, here 0.13. A full shell with a wide gap was tested for a magnetic state only in r²SCAN. There is no spin–orbit coupling, and no thermal or zero-point term. A cell's highest filled and lowest empty Kohn–Sham levels are given where they lie at the guest, shifted for its images, which can put them outside the gap.", "cells": "The film is modelled by 6 periodic cells, with no surface, which were chosen from 10 for a low energy and a wide gap. First a learned NEP potential quenched them from the melt at a median rate of about 0.5 K/ps under 0.3 GPa, and the learned PET-MAD-S 1.6 annealed those. r²SCAN, in an earlier build of our DFT code, then aged each by keeping whichever of over 100 local disturbances lowered it, and r²SCAN+rVV10 relaxed it to zero stress. This record uses 2 of them.", "check_against_measurements": "This film and charge haven't been checked. In the method's main check, which it missed, singly charged ions' barriers in SiO₂ and As₂Se₃ were about a quarter too low. Six looser comparisons were from 56% too low to 31% too high, and four disputed or doubtful measurements were missed by factors of 2 to 9.", "known_errors": "Cells' barriers scatter by a median 21% of their mean. A missed chain leaves a barrier too high, and a missed site too low. Searched twice as hard from another seed, 11 barriers under 2.8 eV moved by a mean of 7% (37% at worst). Higher ones are usually too high: 11 moved by a mean of 12% (39% at worst), mostly downwards. The RPA, at r²SCAN's structures, differed from 113 full shells' barriers by a mean of 4%, and VASP's r²SCAN from 14 barriers by 1%. In cells four times as large, 9 barriers at charge +1 moved by a mean of 1.4%, and 3 other saddles weren't found again. Real films have rarer and deeper traps, and other defects, than a few small cells do.", "film_alone": {"atoms_in_a_cell": {"As": 42, "Se": 63}, "density_g_per_cm3": 4.47, "r²SCAN_permittivity_at_Γ_as_a_median_of_three_cells": {"static": 10.57, "optical": 7.47}, "gap_at_Γ_eV": {"r²SCAN": 1.52, "r²SCAN+rVV10": 1.5, "PBEsol": 1.23, "HSE06": 2.0, "DD-PBE0": 2.0}, "flaws_summed_over_these_cells": {"As with 4 bonds": 1, "Se with 3 bonds": 2, "Se with 1 bonds": 1}}, "definitions": "A cell's barrier is the highest top on the lowest chain of hops found that takes the guest from its lowest site to a site at least 10 Å away, and counts from the lowest site. The search, in r²SCAN, pulled the guest from the low sites in many directions, ran elastic bands between some of them, converged the saddles that mattered, and relaxed to both sides of each. The other methods were run only at the first site and r²SCAN's one or two highest tops, so they can miss their own highest. It's that atom's own barrier, with no field and no other defect. The charge is the whole cell's, and the barrier has no correction for its images. The film's strain energy is that of its atoms as they stand, with the guest taken away, over the untouched film. Its lasting change compares the last site with the first, each emptied and relaxed. Two of the film's atoms count as bonded up to 0.33 Å over their covalent radii's sum, unless both are Si, Ge, B or P and they share two or more N, O or C neighbours. A bond is listed as broken or made only if their distance also changes by over 0.5 Å, and a metal's contacts with metals, Si or Ge aren't listed.", "this_charge's_mean_energy_over_the_stablest_at_mid-gap_eV": {"r²SCAN": 0.0, "HSE06": 0.17}, "mean_barrier_eV": {"r²SCAN": 2.72, "r²SCAN+rVV10": 2.73, "PBEsol": 2.59, "HSE06": 2.86, "DD-PBE0": 2.7}, "methods_spread_percent_of_r²SCAN's": 10, "methods_agree_on_the_cells'_order": true, "rates": {"about": "log₁₀ of the rate a second of such a move, from each method's mean barrier, with an assumed prefactor of 10¹³ a second, no field, and the film and the charge unchanged. An error of 0.2 eV is 1.5 powers of ten at 400 °C.", "100 °C": {"r²SCAN": -23.7, "r²SCAN+rVV10": -23.9, "PBEsol": -22.0, "HSE06": -25.6, "DD-PBE0": -23.5, "r²SCAN's_slowest_and_fastest_cells": [-24.8, -22.7]}, "400 °C": {"r²SCAN": -7.4, "r²SCAN+rVV10": -7.4, "PBEsol": -6.4, "HSE06": -8.4, "DD-PBE0": -7.2, "r²SCAN's_slowest_and_fastest_cells": [-8.0, -6.8]}}, "by_cell": {"cell 1": {"search": "340 pulls (135 of them drawing together atoms of the film that had lost a bond) and 15 bands met 358 sites and 9 converged saddles, in 23,852 force calls, of which the last 8,280 gained little or nothing.", "barrier_eV": {"r²SCAN": 2.8, "r²SCAN+rVV10": 2.8, "PBEsol": 2.66, "HSE06": 3.0, "DD-PBE0": 2.79}, "r²SCAN": {"lowest_site": {"film's_bonds_changed": {"broken": {"As–Se": 8, "Se–Se": 3}, "made": {"As–Se": 8}}, "neighbours_Å": "Se 2.47, Se 2.55, Se 2.57, Se 2.59, Se 2.60, Se 2.71", "guest's_Bader_charge_e": 1.9, "cell's_moment_μB": 1.0, "film's_strain_energy_eV": 4.43, "atoms_within_3.6_Å_of_the_guest_xyz": "Se -1.19 -2.16 0.19; Se 2.26 -1.18 -0.09; Se -1.31 0.47 -2.16; Se 1.36 2.09 -0.72; Se -1.52 1.72 1.22; Se 0.81 0.40 2.55; As 1.00 -3.18 0.36; As 2.16 2.27 1.49"}, "highest_top": {"distance_from_the_lowest_site_Å": 5.9, "film's_bonds_changed_since_then": {"broken": {"As–Se": 8}, "made": {"As–Se": 7, "Se–Se": 1}}, "neighbours_Å": "Se 2.31, Se 2.47, Se 2.58, Se 2.63, Se 2.76", "guest's_Bader_charge_e": 1.79, "cell's_moment_μB": 1.0, "guest's_Hirshfeld_moment_μB": 0.08, "film's_strain_energy_eV": 6.1, "atoms_within_3.6_Å_of_the_guest_xyz": "Se 0.14 0.51 -2.25; Se -1.97 -1.41 0.47; Se -0.49 1.28 2.18; Se 2.28 1.14 0.64; Se 1.37 -2.34 -0.49"}, "hops": [{"top_eV": 1.96, "top_is": "the highest point of a pull or a band, as no saddle converged", "neighbours_at_the_top_Å": "Se 2.46, Se 2.51, Se 2.53, Se 2.64, Se 2.73, Se 3.20, Se 3.28", "next_site_eV": 0.72, "neighbours_there_Å": "Se 2.49, Se 2.52, Se 2.53, Se 2.55, Se 2.63, Se 2.81", "guest_moves_Å": 1.0, "film's_largest_move_Å": 1.6}, {"top_eV": 1.46, "top_is": "the highest point of a pull or a band, as no saddle converged", "neighbours_at_the_top_Å": "Se 2.47, Se 2.54, Se 2.55, Se 2.59, Se 2.64, Se 2.74", "next_site_eV": 0.48, "neighbours_there_Å": "Se 2.52, Se 2.54, Se 2.56, Se 2.60, Se 2.69, Se 2.74, Se 2.93", "guest_moves_Å": 0.5, "film's_largest_move_Å": 1.8, "lesser_sites_passed": 2}, {"top_eV": 2.24, "top_is": "a site with next to no barrier beside it", "neighbours_at_the_top_Å": "Se 2.67, As 2.69, Se 2.71, Se 2.72, Se 2.80, Se 2.81, Se 2.83, Se 2.84, Se 2.94", "next_site_eV": 0.77, "neighbours_there_Å": "Se 2.32, Se 2.52, Se 2.62, Se 2.67, As 2.69, Se 3.09", "guest_moves_Å": 2.8, "film's_largest_move_Å": 3.4, "lesser_sites_passed": 12}, {"top_eV": 2.8, "top_is": "the highest point of a pull or a band, as no saddle converged", "neighbours_at_the_top_Å": "Se 2.31, Se 2.47, Se 2.58, Se 2.63, Se 2.76", "next_site_eV": 1.07, "neighbours_there_Å": "Se 2.40, Se 2.45, Se 2.45, Se 2.63, Se 2.73, As 2.88", "guest_moves_Å": 4.7, "film's_largest_move_Å": 4.5, "lesser_sites_passed": 3}, {"top_eV": 2.69, "top_is": "the highest point of a pull or a band, as no saddle converged", "neighbours_at_the_top_Å": "Se 2.43, Se 2.44, Se 2.49, Se 2.56, Se 2.85, As 3.35", "next_site_eV": 1.23, "neighbours_there_Å": "Se 2.33, Se 2.43, Se 2.51, Se 2.56, Se 2.70", "guest_moves_Å": 1.9, "film's_largest_move_Å": 3.2}, {"top_eV": 2.62, "neighbours_at_the_top_Å": "Se 2.36, Se 2.50, Se 2.60, Se 2.69, As 2.80, As 2.92, As 3.10", "next_site_eV": 2.47, "neighbours_there_Å": "Se 2.34, Se 2.52, Se 2.63, Se 2.72, As 2.78, As 2.89", "guest_moves_Å": 2.4, "film's_largest_move_Å": 1.6, "lesser_sites_passed": 2}], "film's_bonds_changed_at_the_end": {"broken": {"As–Se": 12}, "made": {"As–Se": 12, "Se–Se": 1}}, "lasting_change_in_the_film_eV": 0.31}}, "cell 2": {"search": "245 pulls (90 of them drawing together atoms of the film that had lost a bond) and 14 bands met 265 sites and 15 converged saddles, in 18,473 force calls, of which the last 4,179 gained little or nothing.", "barrier_eV": {"r²SCAN": 2.64, "r²SCAN+rVV10": 2.65, "PBEsol": 2.51, "HSE06": 2.72, "DD-PBE0": 2.61}, "r²SCAN": {"lowest_site": {"film's_bonds_changed": {"broken": {"As–Se": 12, "Se–Se": 1}, "made": {"As–As": 1, "As–Se": 9}}, "neighbours_Å": "Se 2.51, Se 2.51, Se 2.53, Se 2.61, Se 2.71, As 2.73, Se 2.97", "guest's_Bader_charge_e": 1.84, "cell's_moment_μB": 1.0, "guest's_Hirshfeld_moment_μB": 0.05, "film's_strain_energy_eV": 4.08, "atoms_within_3.6_Å_of_the_guest_xyz": "Se 1.27 -2.04 0.71; Se -1.98 -1.02 1.16; Se -0.37 -0.47 -2.45; Se 1.13 1.55 1.76; Se -1.62 2.17 -0.19; As 0.70 1.60 -2.09; Se 2.70 0.74 -1.01; As -0.75 -3.09 1.42"}, "highest_top": {"distance_from_the_lowest_site_Å": 8.4, "film's_bonds_changed_since_then": {"broken": {"As–As": 1, "As–Se": 16}, "made": {"As–Se": 16, "As–As": 1}}, "neighbours_Å": "Se 2.46, Se 2.51, Se 2.58, Se 2.66, As 2.71, Se 2.86, Se 3.49", "guest's_Bader_charge_e": 1.83, "cell's_moment_μB": 1.0, "guest's_Hirshfeld_moment_μB": 0.06, "film's_strain_energy_eV": 5.38, "atoms_within_3.6_Å_of_the_guest_xyz": "Se -2.33 0.03 -0.81; Se 0.54 2.38 -0.58; Se 1.98 -0.36 1.62; Se 0.74 -2.33 -1.03; As -1.23 -1.82 1.59; Se -0.90 1.58 2.21; As -1.89 2.46 -0.83; Se 1.66 -0.10 -3.07; As 1.60 1.84 2.54"}, "hops": [{"top_eV": 2.01, "neighbours_at_the_top_Å": "Se 2.39, Se 2.49, Se 2.50, Se 2.69, As 2.72, As 2.88, Se 3.31", "next_site_eV": 1.0, "neighbours_there_Å": "Se 2.35, Se 2.51, Se 2.53, Se 2.56, As 2.72, As 2.78", "guest_moves_Å": 2.5, "film's_largest_move_Å": 2.0, "lesser_sites_passed": 3}, {"top_eV": 1.98, "neighbours_at_the_top_Å": "Se 2.35, Se 2.47, Se 2.51, Se 2.55, As 2.81, As 2.91", "next_site_eV": 0.75, "neighbours_there_Å": "Se 2.32, Se 2.48, Se 2.54, As 2.66, Se 2.73, Se 2.81", "guest_moves_Å": 1.1, "film's_largest_move_Å": 3.0, "lesser_sites_passed": 4}, {"top_eV": 2.46, "top_is": "the highest point of a pull or a band, as no saddle converged", "neighbours_at_the_top_Å": "Se 2.50, Se 2.53, Se 2.58, Se 2.71, Se 2.73, Se 2.79, As 2.98", "next_site_eV": 0.62, "neighbours_there_Å": "Se 2.33, Se 2.47, Se 2.62, Se 2.71, Se 2.73, Se 2.75", "guest_moves_Å": 3.1, "film's_largest_move_Å": 2.9, "lesser_sites_passed": 4}, {"top_eV": 2.64, "neighbours_at_the_top_Å": "Se 2.46, Se 2.51, Se 2.58, Se 2.66, As 2.71, Se 2.86, Se 3.49", "next_site_eV": 1.02, "neighbours_there_Å": "Se 2.46, Se 2.50, Se 2.56, Se 2.57, As 2.70, As 2.78", "guest_moves_Å": 3.0, "film's_largest_move_Å": 3.1, "lesser_sites_passed": 5}, {"top_eV": 1.9, "top_is": "the highest point of a pull or a band, as no saddle converged", "neighbours_at_the_top_Å": "Se 2.45, Se 2.47, Se 2.54, Se 2.55, As 2.65", "next_site_eV": 0.47, "neighbours_there_Å": "Se 2.46, Se 2.49, Se 2.53, Se 2.59, As 2.72, As 2.76, Se 3.41", "guest_moves_Å": 0.4, "film's_largest_move_Å": 1.3}, {"top_eV": 2.25, "neighbours_at_the_top_Å": "Se 2.47, Se 2.51, Se 2.54, Se 2.57, Se 2.71, As 2.75", "next_site_eV": 2.16, "neighbours_there_Å": "Se 2.50, Se 2.50, Se 2.53, Se 2.54, Se 2.65, As 2.71", "guest_moves_Å": 3.2, "film's_largest_move_Å": 2.8, "lesser_sites_passed": 4}], "film's_bonds_changed_at_the_end": {"broken": {"As–As": 1, "As–Se": 22}, "made": {"As–Se": 21, "As–As": 1}}, "lasting_change_in_the_film_eV": -0.73}}}, "doubts": ["Some of these results are doubtful; see the notes after them."], "notes_on_the_results": {"doubts": ["At the lowest site in cell 1, in r²SCAN, r²SCAN+rVV10, PBEsol, HSE06 and DD-PBE0, a hole lies in the film, or in a new bond between its anions.", "At the highest top in cell 1, in PBEsol, a hole lies in the film, or in a new bond between its anions.", "At the highest top in cell 1, in r²SCAN, r²SCAN+rVV10, HSE06 and DD-PBE0, much of the spin lies in the film, away from the guest.", "The highest top in cell 1 is the highest point of a pull or a band, as no saddle converged, so it's rough.", "At the lowest site in cell 1, the guest binds to or undoes a flaw of the cell's own (As with 4 bonds, Se with 3 bonds), which may hold some of the charge, and may be rarer in a real film.", "At the highest top in cell 2, in PBEsol, a hole lies in the film, or in a new bond between its anions.", "At the highest top in cell 2, in r²SCAN, r²SCAN+rVV10, HSE06 and DD-PBE0, much of the spin lies in the film, away from the guest.", "At the lowest site in cell 2, the guest binds to or undoes a flaw of the cell's own (Se with 1 bonds, Se with 3 bonds), which may hold some of the charge, and may be rarer in a real film."]}, "run_times": ["further relaxations at one charge, in r²SCAN at the searches' cutoff, in our DFT code, 2 runs (106 atoms): 268 to 276 s each on one H100.", "a stretch of the search for hops, in r²SCAN at the searches' cutoff, in our DFT code, 5 runs (106 atoms): 305 to 4,257 s each on one H100.", "searches for saddles and their ends with a learned potential, and not DFT, 4 runs (106 atoms): 332 to 1,032 s each on one shared H100.", "single points in r²SCAN, with the search for lower states, in our DFT code, 8 runs (105 to 106 atoms): 522 to 7,118 s each on 8 vCPUs (AMD EPYC 9755).", "single points in r²SCAN, then r²SCAN+rVV10, then PBEsol, with the search for lower states, in our DFT code, 6 runs (106 atoms): 737 to 1,977 s each on 8 vCPUs (AMD EPYC 9755).", "single points in HSE06, then DD-PBE0, with the search for lower states, in our DFT code, 6 runs (106 atoms): 45 to 94 s each on one H100.", "relaxations of the film with the guest taken out, in r²SCAN at the searches' cutoff, in our DFT code, 2 runs (105 atoms): 1,029 to 1,047 s each on 4 vCPUs (AMD EPYC 9755)."]}